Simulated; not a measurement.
{"subject": "A step of wet etching: the Si–Si bond of SiH₂(OH)–SiH₃, attacked in water by peracetic acid, as an oxidant, with 3 further water molecules", "context": "The cluster is a free molecule that stands for one site of silicon, with no lattice to hold it. The etchant is met in mixtures of HF, H₂O₂ and acetic acid. Clusters and etchants are crossed systematically, so this needn't be a workable etch, and one step's rate isn't a film's etch rate.", "cluster_smiles": "O[SiH2:1][SiH3:2]", "etchant_smiles": "[OH:3][O:4]C(C)=O", "numbered_atoms": "1 is the centre, 2 leaves it, and 3 or an atom like it attacks, and parts from 4. Protons on N, O, S and halogens are free to move, so the names are of the starting forms.", "total_charge": 0, "method": {"search": "A learned potential (OrbMol-v2), with a correction for the solvent that we fitted to DFT, searched at random for the complexes, intermediates and saddles, with protons passing directly or by way of the other molecules. It kept only paths on which the named etchant breaks the named bond, though a water may bind the centre too, and which leave the cluster's other bonds whole. So an attack by another of the molecules, on another bond or on a capping group may be faster. Most of that search ran on a quicker network that we taught to copy the potential, which then refined the lowest. All structures are closed shells, so no path by way of radicals, or of the solid's own electrons and holes, was searched.", "structures_and_vibrations": "B3LYP-D4 in PySCF, in a C-PCM continuum of water with SMD's radii (but at least 2 Å for metals), then converged the lowest candidates, followed each saddle downhill to both its ends by relaxations in short steps, and gave the vibrations, by differences of its forces. Its basis is def2-SVP on H to F, and def2-TZVP on heavier atoms without the main groups' f functions, with diffuse functions on N, chalcogens and halogens. Every structure, vibration and energy here is from DFT or beyond. ", "energies": "Final energies are single points by PySCF, in the def2-TZVPD basis with density fitting, in SMD's continuum of water at 25 °C, with SMD18's radii for Br and I and at least 2 Å for each metal. Elements past Kr have def2's scalar-relativistic core potentials, and there is no other relativity, no spin–orbit coupling and no counterpoise correction. The second continuum is C-PCM, with 1.2 times the van der Waals radii (1.32 Å for H, and at least 2.4 Å for metals) and no surface tensions. The values in a vacuum are on the same structures. There most ions with two or more negative charges don't bind their last electrons, which only the basis holds in. CCSD(T) is a composite estimate of its basis limit in a vacuum, with ωB97M-V's solvation energy added: Hartree–Fock in quadruple zeta, MP2's correlation extrapolated from triple and quadruple zeta (both by PySCF), and Psi4's DLPNO-CCSD(T) less its local MP2 in triple zeta, with its normal cut-offs, but for a tight one on pairs and looser ones on triples. The bases are jun-cc-pV(n+d)Z for H, B to F and Al to Cl, cc-pwCVnZ for the d block, and aug-cc-pwCVnZ less its highest diffuse shell for the heavier p block, with core potentials from Cu on. The d block's outer cores and the heavier p block's d shells are correlated, and other cores are frozen. On 14 small reactions of ours, the local approximation was 0.014 eV (0.6% of their mean size) from canonical CCSD(T) on average, and at most 0.04 eV (3%), and bound every complex a little too weakly.", "charges_and_bond_orders": "Charges, Wiberg's bond orders (both in intrinsic atomic orbitals) and frontier levels are ωB97M-V's in SMD. Atoms are numbered by their lines in that point's own structure, and angles are in degrees.", "free_energies": "A free energy adds to each method's energy the zero-point and thermal terms of a rigid rotor and harmonic oscillator, with Grimme's free-rotor entropy for soft modes, at 1 mol/L. Each state is the lowest arrangement that was found for it, with no symmetry number or entropy of conformers, so values are for one bond. Changes of conformer and of hydrogen bonds, the moves of protons away from an intermediate's centre or within the reactants' and products' complexes, and a metal's uptake of water are all taken to be fast.", "barriers_and_rates": "The barrier is the largest rise in free energy along the path, from the separate reactants, their complex, or any intermediate that is reached before that rise's top. B3LYP-D4, with estimated thermal terms, judges which minima off the path are so reached. But where such a minimum seemed deep enough to raise the barrier, and its way in lay within about 30 kJ/mol of that top, ωB97M-V at 25 °C settles it for all methods. Every method's barrier is along the path that is lowest by ωB97M-V, which needn't be its own lowest. Rates are Eyring's, with no tunnelling or recrossing. The continuum is that of pure water at 25 °C at every temperature, which is a rough stand-in for a hot or concentrated bath, and its own entropy is counted in the energy. Bringing molecules together costs a gas's entropy here, so a barrier from the separate reactants probably grows too fast with temperature, by roughly 15 kJ/mol in 100 K, and these rates give no reliable activation energy."}, "known_errors": "These calculations missed their check against measurements, in every method. On 31 measured rates of molecules in water, ωB97M-V's barriers are 13 kJ/mol (17%) off on average, which is over a hundredfold in rate. It orders 49 of 53 clearly different pairs of molecules' rates rightly, but its differences are about as far off as the measured ones are large. Against 19 etch rates of Si, Ge and their compounds, each taken as one site's barrier, it's 27 kJ/mol (30%) off, and orders only 16 of 21 clear pairs rightly, so it doesn't predict selectivities. Its 22 activation energies are 30 kJ/mol (51%) too low on average. No molecule tested an oxidation, fluoride's attack on Si, or any bond of Si or Ge but Si–O, and nothing tested HfO₂, ZrO₂, a low-k film or any III–V compound but AlN. For Si–Si and Si–H bonds, ωB97M-V's barriers are 4 kJ/mol (5%) off on average against five etch rates of silicon, in baths with no oxidant. In our oxidations by peroxides, ωB97M-V is on average 14 kJ/mol (about 12% of the barrier) above CCSD(T) at 100 highest saddles whose O–O is over 1.7 Å, by up to 49, but on average level with it at 292 shorter ones. So a barrier with a long O–O is probably too high, and its choice between two mechanisms with unlike O–O lengths is unreliable. The products' complex is the lowest oxidised form that was found, which may lie further steps beyond the last saddle. In our own tests, three new searches in place of the one, with an earlier and less thorough way of following them up, moved 102 barriers by 4 kJ/mol (6%) on average, 13 of them by over 10, and by at most 26. Converging and vibrating the structures again in a triple-zeta basis on every atom moved 21 smaller cases' barriers by 1.2 kJ/mol (1.4%) on average, and by at most 4. The forces leave out the grid's response. Adding it, on a finer grid, moved 34 structures' free energies by 0.3 kJ/mol on average (0.4% of a typical barrier), and by at most 3.", "separate_reactants": {"about": "The zero of every level is the cluster alone at 1 mol/L, and the etchant together with its waters at 1 mol/L, each in the continuum.", "cluster": {"centre": "Si2", "centre's_charge": 0.87, "centre's_neighbours": [{"atoms": "Si2–Si3", "group": "SiH₃, which leaves", "length_ang": 2.346, "bond_order": 0.99, "charge": 0.37}, {"atoms": "Si2–O1", "group": "OH", "length_ang": 1.669, "bond_order": 0.75, "charge": -0.92, "hydrogen_bonds_accepted": 0, "angle_from_the_leaving_atom": 106}, {"atoms": "Si2–H5", "group": "H", "length_ang": 1.489, "bond_order": 0.91, "charge": -0.18, "angle_from_the_leaving_atom": 111}, {"atoms": "Si2–H6", "group": "H", "length_ang": 1.489, "bond_order": 0.9, "charge": -0.18, "angle_from_the_leaving_atom": 111}], "highest_filled_eV": -10.13, "lowest_empty_eV": 0.879}, "etchant_with_its_waters": {"molecules": "C₂H₄O₃ + 3 H₂O", "highest_filled_eV": -11.032}}, "mechanism": "oxidation in several steps", "lowest_path_found": [{"point": "the reactants' complex", "molecules": "C₂H₄O₃ + Si₂H₆O + 3 H₂O", "free_energy_at_25_C_kJ_per_mol": {"ωB97M-V": 20.1, "PBE0-D3(BJ)": 15.8, "r²SCAN-D4": 16.4, "LC-ωPBE-D3(BJ)": 18.3, "ωB97M-V in C-PCM": 24.2}, "energy_without_thermal_terms_by_ωB97M-V_kJ_per_mol": -35.1, "centre": "Si2", "centre's_charge": 0.85, "centre's_neighbours": [{"atoms": "Si2–Si3", "group": "SiH₃, which leaves", "length_ang": 2.348, "bond_order": 0.99, "charge": 0.35}, {"atoms": "Si2–O1", "group": "OH", "length_ang": 1.661, "bond_order": 0.76, "charge": -0.9, "hydrogen_bonds_accepted": 1, "angle_from_the_leaving_atom": 107}, {"atoms": "Si2–H13", "group": "H", "length_ang": 1.488, "bond_order": 0.91, "charge": -0.17, "angle_from_the_leaving_atom": 111}, {"atoms": "Si2–H14", "group": "H", "length_ang": 1.49, "bond_order": 0.91, "charge": -0.17, "angle_from_the_leaving_atom": 110}]}, {"point": "saddle 1", "what": "Between the two ends of its descents, Si2–O4 forms, H22 moves from O10 to O11 and H25 moves from O4 to O10.", "unstable_mode_per_cm": "548i", "that_mode_mostly_changes": ["O10–H22", "O11–H22"], "free_energy_at_25_C_kJ_per_mol": {"ωB97M-V": 66.8, "PBE0-D3(BJ)": 60.8, "r²SCAN-D4": 52.3, "LC-ωPBE-D3(BJ)": 64.6, "ωB97M-V in C-PCM": 77.2}, "energy_without_thermal_terms_by_ωB97M-V_kJ_per_mol": 15.2, "note": "By ωB97M-V, with the thermal terms, it lies under a neighbouring minimum, and so is no barrier from that side.", "centre": "Si2", "centre's_charge": 0.85, "centre's_neighbours": [{"atoms": "Si2–Si3", "group": "SiH₃, which leaves", "length_ang": 2.353, "bond_order": 0.95, "charge": 0.33}, {"atoms": "Si2–O1", "group": "OH", "length_ang": 1.781, "bond_order": 0.54, "charge": -0.91, "hydrogen_bonds_accepted": 1, "angle_from_the_leaving_atom": 98}, {"atoms": "Si2–O4", "group": "O(O)", "length_ang": 1.987, "bond_order": 0.36, "charge": -0.51, "hydrogen_bonds_accepted": 1, "angle_from_the_leaving_atom": 92}, {"atoms": "Si2–H13", "group": "H", "length_ang": 1.485, "bond_order": 0.9, "charge": -0.19, "angle_from_the_leaving_atom": 117}, {"atoms": "Si2–H14", "group": "H", "length_ang": 1.494, "bond_order": 0.87, "charge": -0.2, "angle_from_the_leaving_atom": 119}], "other_changing_bonds": [{"atoms": "O4–H25", "length_ang": 1.563, "bond_order": 0.17}, {"atoms": "O10–H22", "length_ang": 1.226, "bond_order": 0.4}, {"atoms": "O10–H25", "length_ang": 1.023, "bond_order": 0.66}, {"atoms": "O11–H22", "length_ang": 1.193, "bond_order": 0.43}]}, {"point": "intermediate 1", "what": "an adduct", "molecules": "Si₂C₂H₉O₄⁻ + H₃O⁺ + 2 H₂O", "free_energy_at_25_C_kJ_per_mol": {"ωB97M-V": 74.2, "PBE0-D3(BJ)": 70.1, "r²SCAN-D4": 54.1, "LC-ωPBE-D3(BJ)": 82.0, "ωB97M-V in C-PCM": 81.2}, "energy_without_thermal_terms_by_ωB97M-V_kJ_per_mol": 9.5, "centre": "Si2", "centre's_charge": 0.93, "centre's_neighbours": [{"atoms": "Si2–Si3", "group": "SiH₃, which leaves", "length_ang": 2.376, "bond_order": 0.89, "charge": 0.3}, {"atoms": "Si2–O1", "group": "OH", "length_ang": 1.728, "bond_order": 0.63, "charge": -0.84, "hydrogen_bonds_accepted": 1, "angle_from_the_leaving_atom": 125}, {"atoms": "Si2–O4", "group": "O(O)", "length_ang": 1.868, "bond_order": 0.41, "charge": -0.53, "hydrogen_bonds_accepted": 1, "angle_from_the_leaving_atom": 83}, {"atoms": "Si2–H13", "group": "H", "length_ang": 1.546, "bond_order": 0.77, "charge": -0.28, "angle_from_the_leaving_atom": 90}, {"atoms": "Si2–H14", "group": "H", "length_ang": 1.493, "bond_order": 0.87, "charge": -0.21, "angle_from_the_leaving_atom": 119}]}, {"point": "saddle 2", "what": "Between the two ends of its descents, Si3–O4 forms, Si2–Si3 breaks and O4–O5 breaks.", "unstable_mode_per_cm": "390i", "that_mode_mostly_changes": ["O4–O5", "Si3–O4", "Si2–O4"], "free_energy_at_25_C_kJ_per_mol": {"ωB97M-V": 84.6, "PBE0-D3(BJ)": 74.0, "r²SCAN-D4": 44.1, "LC-ωPBE-D3(BJ)": 101.8, "ωB97M-V in C-PCM": 91.7}, "energy_without_thermal_terms_by_ωB97M-V_kJ_per_mol": 22.3, "centre": "Si2", "centre's_charge": 0.99, "centre's_neighbours": [{"atoms": "Si2–Si3", "group": "SiH₃, which leaves", "length_ang": 2.418, "bond_order": 0.78, "charge": 0.31}, {"atoms": "Si2–O1", "group": "OH", "length_ang": 1.726, "bond_order": 0.62, "charge": -0.85, "hydrogen_bonds_accepted": 1, "angle_from_the_leaving_atom": 130}, {"atoms": "Si2–O4", "group": "O(O)", "length_ang": 1.792, "bond_order": 0.48, "charge": -0.54, "hydrogen_bonds_accepted": 1, "angle_from_the_leaving_atom": 76}, {"atoms": "Si2–H13", "group": "H", "length_ang": 1.537, "bond_order": 0.77, "charge": -0.27, "angle_from_the_leaving_atom": 87}, {"atoms": "Si2–H14", "group": "H", "length_ang": 1.491, "bond_order": 0.87, "charge": -0.21, "angle_from_the_leaving_atom": 116}], "other_changing_bonds": [{"atoms": "Si3–O4", "length_ang": 2.645, "bond_order": 0.12}, {"atoms": "O4–O5", "length_ang": 1.578, "bond_order": 0.8}]}, {"point": "the products' complex", "molecules": "Si₂H₆O₂ + C₂H₄O₂ + 3 H₂O", "free_energy_at_25_C_kJ_per_mol": {"ωB97M-V": -523.5, "PBE0-D3(BJ)": -499.6, "r²SCAN-D4": -510.0, "LC-ωPBE-D3(BJ)": -512.1, "ωB97M-V in C-PCM": -523.0}, "energy_without_thermal_terms_by_ωB97M-V_kJ_per_mol": -586.2, "centre": "Si2", "centre's_charge": 1.39, "centre's_neighbours": [{"atoms": "Si2–Si3", "group": "SiH₃(O), which leaves", "length_ang": 3.157, "bond_order": 0, "charge": 1.03}, {"atoms": "Si2–O1", "group": "OH", "length_ang": 1.645, "bond_order": 0.77, "charge": -0.91, "hydrogen_bonds_accepted": 1}, {"atoms": "Si2–O4", "group": "O(Si)", "length_ang": 1.638, "bond_order": 0.72, "charge": -1.02, "hydrogen_bonds_accepted": 0}, {"atoms": "Si2–H13", "group": "H", "length_ang": 1.478, "bond_order": 0.88, "charge": -0.2}, {"atoms": "Si2–H14", "group": "H", "length_ang": 1.478, "bond_order": 0.88, "charge": -0.2}], "imaginary_modes_counted_as_real_per_cm": ["4i"]}], "barrier": {"at_25_C_kJ_per_mol": {"ωB97M-V": 84.6, "PBE0-D3(BJ)": 74.0, "r²SCAN-D4": 54.1, "LC-ωPBE-D3(BJ)": 101.8, "ωB97M-V in C-PCM": 91.7}, "range_over_the_methods_kJ_per_mol": 47.7, "that_range_as_percent_of_ωB97M-V's_barrier": 56, "by_ωB97M-V_it_runs": "from the separate reactants to saddle 2", "its_parts_by_ωB97M-V_kJ_per_mol": {"energy_in_a_vacuum": 22.3, "the_continuum": 0.0, "zero_point_energy": 6.7, "thermal_enthalpy": -3.6, "minus_T_times_entropy": 59.2}, "the_same_rise_by_the_structures'_B3LYP-D4_kJ_per_mol": 74.6}, "rates": [{"celsius": 25, "barrier_by_ωB97M-V_kJ_per_mol": 84.6, "log10_of_the_rate_per_second_with_1_mol_per_L_of_etchant": {"ωB97M-V": -2.0, "PBE0-D3(BJ)": -0.2, "r²SCAN-D4": 3.3, "LC-ωPBE-D3(BJ)": -5.0, "ωB97M-V in C-PCM": -3.3}, "log10_of_the_dilute_rate_constant_from_the_separate_reactants_by_ωB97M-V_L_per_mol_s": -2.0}, {"celsius": 80, "barrier_by_ωB97M-V_kJ_per_mol": 95.5, "log10_of_the_rate_per_second_with_1_mol_per_L_of_etchant": {"ωB97M-V": -1.3, "PBE0-D3(BJ)": 0.3, "r²SCAN-D4": 3.3, "LC-ωPBE-D3(BJ)": -3.8, "ωB97M-V in C-PCM": -2.3}}], "net_reaction": {"about": "That bond's reaction with the neutral reagent, between separate molecules in the continuum with no explicit water, each at 1 mol/L but for water, which is pure. The path's own products may differ from these, as by taking up water. Against eight measured equilibria, ωB97M-V's net reactions are 28 kJ/mol (109%) too favourable for the four in which HF replaces a borate's OH, and 6 (47%) off on average for the rest.", "smiles": "CC(=O)OO + O[SiH2][SiH3] >> CC(=O)O + O[SiH2]O[SiH3]", "free_energy_at_25_C_kJ_per_mol": {"ωB97M-V": -540.4, "PBE0-D3(BJ)": -511.4, "r²SCAN-D4": -519.3, "LC-ωPBE-D3(BJ)": -529.2, "CCSD(T)": -547.4, "ωB97M-V in C-PCM": -540.6}, "energy_without_thermal_terms_by_ωB97M-V_kJ_per_mol": -548.2}, "other_saddles_or_held_points": {"about": "These are the structures' own B3LYP-D4 energies, with no thermal terms, above the reactants' complex. None is on the paths above.", "list": [{"between": ["an adduct", "a side reaction's product"], "is_a_saddle": true, "energy_kJ_per_mol": 49.6, "changing_bonds_ang": ["O–Si 1.95", "Si–Si 2.44", "Si–O 2.86", "Si–O 2.47", "O–O 1.70"]}, {"between": ["intermediate 1", "an adduct"], "is_a_saddle": true, "energy_kJ_per_mol": 64.5, "changing_bonds_ang": ["O–H 1.16", "O–H 1.26", "O–H 1.61"]}, {"between": ["the reactants' complex", "the products' complex"], "is_a_saddle": true, "energy_kJ_per_mol": 66.4, "changing_bonds_ang": ["Si–Si 2.42", "Si–O 1.89", "Si–O 2.67", "O–O 1.60"]}]}, "starts_in_the_search": 7956, "series": ["Si–SiH₃, with H or OH on the centre, in which what changes is the number of OH groups on the centre", "MH₂(OH)–M′H₃, in which what changes is the elements M and M′", "SiH₂(OH) bound to a larger piece of Si or SiGe, in which what changes is the group that leaves", "SiH₂(OH) bound to a substituted Si, in which what changes is the group that leaves", "SiH₂(OH) bound to a dopant, in which what changes is the group that leaves", "SiH₂(OH)–SiH₃ with each etchant"], "structures_ang": {"the separate cluster": ["O 1.200 1.192 0.939", "Si -0.329 0.684 0.506", "Si -0.036 -1.177 -0.893", "H 1.281 1.957 1.530", "H -1.120 0.325 1.715", "H -1.060 1.772 -0.199", "H 0.677 -2.265 -0.173", "H -1.366 -1.682 -1.326", "H 0.752 -0.807 -2.098"], "the reactants' complex": ["O -1.215 -0.838 -1.321", "Si -0.858 0.606 -2.059", "Si 1.396 0.518 -2.711", "O 1.281 -1.162 2.093", "O 1.898 0.013 1.561", "C 1.058 1.068 1.484", "C 1.776 2.284 0.987", "O -0.117 1.013 1.784", "O -1.900 -0.975 2.575", "O 0.571 -2.434 -0.058", "O -3.306 -1.163 0.255", "H -2.052 -0.925 -0.773", "H -1.099 1.742 -1.129", "H -1.731 0.815 -3.248", "H 1.611 -0.577 -3.695", "H 1.785 1.806 -3.344", "H 2.277 0.278 -1.539", "H 1.024 -1.667 1.247", "H 1.239 2.664 0.104", "H 1.729 3.055 1.772", "H 2.821 2.073 0.732", "H -1.496 -1.827 2.799", "H -1.145 -0.393 2.332", "H 1.315 -2.584 -0.662", "H -0.065 -1.862 -0.560", "H -2.854 -1.097 1.136", "H -3.944 -0.434 0.240"], "saddle 1": ["O 1.621 -1.043 2.179", "Si 0.359 -0.721 0.965", "Si -1.502 -0.854 2.399", "O -0.795 -0.415 -0.623", "O -1.516 0.825 -0.480", "C -2.766 0.777 -0.973", "C -3.479 2.078 -0.739", "O -3.240 -0.200 -1.519", "O 3.806 -0.662 0.637", "O 0.914 0.057 -2.503", "O 3.130 0.446 -1.617", "H 1.606 -1.933 2.564", "H 0.913 0.633 0.713", "H 0.693 -1.888 0.096", "H -2.822 -0.887 1.712", "H -1.417 -2.079 3.248", "H -1.525 0.303 3.341", "H 0.938 -0.711 -3.097", "H -4.261 1.904 0.017", "H -2.801 2.864 -0.386", "H -3.969 2.386 -1.674", "H 2.028 0.235 -2.022", "H 3.348 -0.007 -0.730", "H 4.232 -1.520 0.484", "H 0.213 -0.143 -1.786", "H 3.056 -0.847 1.269", "H 3.237 1.402 -1.477"], "intermediate 1": ["O 1.912 -0.628 0.898", "Si 0.574 -0.778 1.983", "Si -0.434 1.021 3.163", "O -0.536 -0.186 0.602", "O -0.384 -0.972 -0.634", "C -1.462 -0.973 -1.423", "C -2.731 -0.363 -0.930", "O -1.305 -1.486 -2.527", "O 1.364 -0.896 -3.270", "O 2.087 0.623 -1.306", "O 0.069 2.121 -0.745", "H 2.766 -0.800 1.321", "H 1.521 -1.030 3.179", "H -0.090 -2.115 1.996", "H -1.615 1.734 2.598", "H -0.841 0.501 4.503", "H 0.608 2.059 3.421", "H 1.340 1.311 -1.185", "H -3.002 -0.786 0.048", "H -3.525 -0.540 -1.665", "H -2.584 0.718 -0.787", "H 0.462 -1.235 -3.070", "H 1.924 -1.685 -3.349", "H 2.049 0.073 -0.429", "H 1.813 0.006 -2.077", "H -0.265 1.425 -0.127", "H 0.286 2.884 -0.187"], "saddle 2": ["O 2.010 -0.745 0.852", "Si 0.693 -0.919 1.954", "Si -0.595 0.754 3.134", "O -0.464 -0.324 0.722", "O -0.331 -1.005 -0.696", "C -1.421 -0.904 -1.439", "C -2.684 -0.374 -0.838", "O -1.310 -1.262 -2.614", "O 1.374 -0.789 -3.284", "O 2.118 0.648 -1.279", "O 0.097 2.084 -0.563", "H 2.879 -0.863 1.264", "H 1.630 -0.949 3.172", "H 0.175 -2.316 2.016", "H -1.898 1.288 2.650", "H -0.844 0.158 4.482", "H 0.300 1.930 3.351", "H 1.370 1.317 -1.087", "H -2.924 -0.918 0.086", "H -3.498 -0.464 -1.565", "H -2.540 0.682 -0.565", "H 1.400 -0.311 -4.128", "H 0.427 -1.026 -3.143", "H 2.110 0.038 -0.446", "H 1.827 0.087 -2.088", "H -0.220 1.361 0.026", "H 0.319 2.822 0.027"], "the products' complex": ["O 1.836 -0.183 1.460", "Si 0.640 -0.792 2.413", "Si -1.917 1.053 2.243", "O -0.817 -0.153 2.020", "O -0.479 -1.223 -1.390", "C -1.422 -0.432 -1.334", "C -2.849 -0.852 -1.536", "O -1.280 0.850 -1.076", "O 2.871 1.026 -2.325", "O 1.024 1.820 -0.430", "O 2.190 -1.265 -0.954", "H 2.050 -0.661 0.612", "H 0.547 -2.255 2.228", "H 0.967 -0.415 3.804", "H -3.175 0.664 1.570", "H -2.165 1.227 3.696", "H -1.410 2.327 1.684", "H 1.705 1.653 -1.126", "H -3.363 -0.811 -0.561", "H -2.900 -1.874 -1.931", "H -3.363 -0.150 -2.208", "H 2.814 0.128 -1.926", "H 3.780 1.321 -2.161", "H 1.331 1.294 0.336", "H -0.321 1.141 -0.866", "H 1.224 -1.255 -1.176", "H 2.484 -2.181 -1.066"]}, "run_times": ["search by a learned potential (OrbMol-v2) plus a model of solvation (27 atoms): 662 s on 32 vCPUs (Intel Xeon).", "convergence of saddles, with the descents to their ends, by B3LYP-D4 in C-PCM water, in PySCF, 5 runs (27 atoms): 716 to 1,725 s each on 8 vCPUs (AMD EPYC).", "relaxation of the lowest candidates by B3LYP-D4 in C-PCM water, in PySCF, 4 runs (27 atoms): 41 to 742 s each on 8 vCPUs (AMD EPYC, Intel Xeon).", "vibrations by B3LYP-D4 in C-PCM water, in PySCF, 6 runs (18 to 27 atoms): 214 to 853 s each on 16 vCPUs (AMD EPYC, Intel Xeon).", "search by a learned potential (OrbMol-v2) plus a model of solvation, 4 runs (8 to 10 atoms): 22 to 279 s each on 4 vCPUs (AMD EPYC).", "relaxation of the lowest candidates by B3LYP-D4 in C-PCM water, in PySCF, 5 runs (8 to 18 atoms): 30 to 348 s each on 4 vCPUs (AMD EPYC).", "vibrations by B3LYP-D4 in C-PCM water, in PySCF, 4 runs (8 to 10 atoms): 50 to 143 s each on 4 vCPUs (AMD EPYC, Intel Xeon).", "search by a learned potential (OrbMol-v2) plus a model of solvation (18 atoms): 634 s on 16 vCPUs (AMD EPYC).", "def2-TZVPD single points in PySCF, in four functionals in SMD water, and in ωB97M-V also in C-PCM and a vacuum, 10 runs (8 to 27 atoms): 44 to 1,156 s each on 4 vCPUs (AMD EPYC, Intel Xeon)."]}